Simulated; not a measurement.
{"formula": "Mg2NbPt3", "space_group": "P4/mmm", "property": "plasma frequency and Fermi velocity", "method": {"name": "r²SCAN", "program": "The DFT code and BoltzTraP2 26.3.1", "known_error": "In our tests on 28 metals, its plasma frequencies missed the measured ones by 13% in the median and were mostly too high, most of all in the magnets Fe and FeSn, at 1.7 and 2.6 times the measured."}, "notes": ["BoltzTraP2 interpolated the bands from 510 irreducible k-points. The sums over the Fermi surface are at 300 K, without spin–orbit coupling. The plasma frequency is Drude's, unscreened. All electrons are taken to have one mean free path λ, which isn't calculated. Correlations that make electrons heavier are left out."], "values": {"plasma_frequency_eV": 5.89, "rms_fermi_velocity_1e5_m_per_s": 7.29, "resistivity_times_mean_free_path_1e-16_ohm_m2": 11.1, "lowest_plasma_frequency_eV": 5.8, "highest_plasma_frequency_eV": 6.05, "resistivity_times_mean_free_path_along_best_axis_1e-16_ohm_m2": 10.5, "resistivity_times_mean_free_path_along_worst_axis_1e-16_ohm_m2": 11.4}, "structure": {"cell": {"a": 2.903, "c": 11.177}, "sites": [["Mg", "2g", 0, 0, 0.3406], ["Nb", "1a", 0, 0, 0], ["Pt", "1d", 0.5, 0.5, 0.5], ["Pt", "2h", 0.5, 0.5, 0.1722]], "relaxed_in": "r²SCAN", "starting_structure": "a calculated one from the Alexandria database"}, "ground_state": {"method": "r²SCAN", "program": "dft", "energy_above_hull_meV_per_atom": 18, "magnetic_order": "none"}, "notes_on_the_results": {"notes": ["The plasma frequency is 5.80 eV in the ab plane and 6.05 along c, with a root mean square of 5.89. On their own k-mesh, these sums have 0.39 states per eV and atom at the Fermi level.", "The resistivity times λ is 11.4 × 10⁻¹⁶ Ω m² in the ab plane and 10.5 along c, with a harmonic mean of 11.1."]}, "run_times": {"this_property": ["r²SCAN single point with band energies, 4 runs (6 atoms, 484 k-points): from 15 s (bands at 84 k-points) to 29 s (bands at 320 k-points) on 4 vCPUs (AMD EPYC), summing to 90 s.", "r²SCAN single point with band energies (6 atoms, 484 k-points, bands at 510 k-points): 8 s on 16 vCPUs (AMD EPYC).", "BoltzTraP2, band interpolation and Boltzmann transport, 3 runs (6 atoms, 7 bands): from 15 s (207 irreducible k-points) to 18 s (510 irreducible k-points) on 4 vCPUs (AMD EPYC), summing to 49 s.", "Together these used 11 vCPU-minutes."]}}